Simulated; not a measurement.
{"formula": "KFe(CO3)(PO4)", "space_group": "P2_1", "property": "band gap", "method": {"name": "HSE06, without phonons or spin–orbit coupling", "program": "dft", "known_error": "In our tests on 44 magnetic insulators of 3d metals, HSE06 missed the measured gap, mostly an edge of absorption, by 0.7 eV on average, and was usually too wide."}, "notes": ["Whether the gap is direct is judged in the zone of the magnetic cell, which is twice as large as the crystal's primitive cell and folds its bands.", "HSE06 can hold up moments and open a false gap in a compound that is really a metal, as many with one d electron or a mixed valence are.", "The remaining notes are on the crystal's structure and ground state.", "r²SCAN+U can choose the wrong magnetic order, or give one to a crystal that really has none."], "caution": "The crystal's structure or ground state is in some doubt; see the notes after the results.", "structure": {"cell": {"a": 5.17, "b": 6.394, "c": 10.278, "beta": 91.71}, "sites": [["K", "2a", 0.244, 0, 0.2697], ["Fe", "2a", 0.2081, 0.8833, 0.8697], ["C", "2a", 0.2853, 0.8758, 0.632], ["P", "2a", 0.2822, 0.3775, 0.9394], ["O", "2a", 0.0578, 0.872, 0.6796], ["O", "2a", 0.1326, 0.3735, 0.0662], ["O", "2a", 0.2155, 0.1889, 0.8537], ["O", "2a", 0.2208, 0.5698, 0.8553], ["O", "2a", 0.3253, 0.8757, 0.5141], ["O", "2a", 0.4246, 0.8788, 0.0239], ["O", "2a", 0.4686, 0.8778, 0.7201]], "relaxed_in": "r²SCAN+U (U = 2.5 eV on Fe)", "starting_structure": "a calculated one from the Materials Project"}, "values": {"band_gap_eV": 1.33, "gap_type": "indirect", "least_direct_gap_eV": 1.38, "sizes_of_the_largest_moments_within_atomic_spheres_μB": {"Fe": 3.87, "O": 0.17}}, "ground_state": {"method": "r²SCAN+U", "program": "dft", "energy_above_hull_meV_per_atom": 85, "band_gap_eV": 0.4, "magnetic_order": "antiferromagnetic"}, "notes_on_the_results": {"notes": ["The remaining notes are on the crystal's structure and ground state.", "The crystal's relaxation moved far from the starting structure.", "Started from a learned potential's guess instead, DFT relaxes the crystal into another form, with space group P-1 and 13.18 Å³ per atom, which is 18 meV per atom lower, and which the energy above the hull doesn't count.", "Another structure of this formula, one from the Materials Project in space group P2_1 too, with much the same sites but 12% smaller in volume, lies 10 meV per atom below the crystal."]}, "run_times": {"this_property": ["HSE06 single point with band energies (44 atoms, 12 k-points, bands at 5 k-points, spin-polarised): 2.3 min on 32 vCPUs (Intel Xeon)."]}}